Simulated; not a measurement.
{"formula": "KAg2CuTe2", "space_group": "C2/m", "property": "orbital make-up of the electronic states", "method": {"name": "r²SCAN+rVV10, with Löwdin's projections of the states", "program": "our DFT code", "known_error": "In our tests on 61 crystals, our DFT code and VASP agreed within 0.05 eV on a centre and 1 point on a share nine times in ten, but another choice of orbitals often changes a share by 10 to 60% of itself, and typically moves a centre by 0.1 eV, or by 0.3 for an early metal's d and 0.7 for a metal's p."}, "notes": ["Our DFT code projects the states on free atoms' orbitals, made orthogonal by Löwdin's method, and our own script averages over energy, so counts and shares are approximate.", "A shell's centre is the mean energy of the middle 80% of its filled states, over all its element's atoms, and its marks are the means around their 10% and 90% points. Its count includes its share of the bonds, so a formally empty shell has one too.", "Energies are from the valence-band top, and states are counted down to −12 eV, or −17 for K 3p, Te 5s and Te 5p. A shell may have gaps between its marks, so its centre is a mean and needn't be a level. Weight in a distant band can pull a mark far out, and the centre too.", "The shares of the highest filled and the lowest empty state are means over any states that are degenerate with them. Those within 0.3 eV can differ, since a flatter band nearby can outweigh that state.", "These states are calculated without spin–orbit coupling, which would split Te 5p.", "The remaining notes are on the crystal's structure and ground state.", "r²SCAN+rVV10 puts Cu's and Ag's filled d levels too high, so such a compound's gap is typically 0.6 to 1.1 eV too narrow, and can close."], "caution": "Some of these results are doubtful; see the notes after them.", "structure": {"cell": {"a": 16.594, "b": 4.434, "c": 8.993, "beta": 112.27}, "sites": [["K", "4i", 0.1371, 0, 0.0649], ["Ag", "4i", 0.0574, 0, 0.4133], ["Ag", "4i", 0.3119, 0, 0.551], ["Cu", "4i", 0.4147, 0, 0.3845], ["Te", "4i", 0.1959, 0, 0.7077], ["Te", "4i", 0.4913, 0, 0.7849]], "relaxed_in": "r²SCAN+rVV10", "starting_structure": "a calculated one, made by putting other elements into a structure from the Materials Project or the Crystallography Open Database and relaxing it with the learned potential PET-OMat"}, "values": {"filled_shells": {"K 3p": {"electrons_per_atom": 6.0, "centre_eV": -14.81, "lower_mark_eV": -14.9, "upper_mark_eV": -14.8}, "Ag 4d": {"electrons_per_atom": 9.9, "centre_eV": -4.79, "lower_mark_eV": -5.7, "upper_mark_eV": -3.2}, "Cu 3d": {"electrons_per_atom": 9.8, "centre_eV": -2.42, "lower_mark_eV": -3.5, "upper_mark_eV": -1.4}, "Te 5s": {"electrons_per_atom": 1.8, "centre_eV": -11.61, "lower_mark_eV": -12.0, "upper_mark_eV": -8.0}, "Te 5p": {"electrons_per_atom": 4.9, "centre_eV": -2.95, "lower_mark_eV": -5.6, "upper_mark_eV": -0.8}}, "shares_within_0.3_eV_of_the_valence_band_top_percent": {"Te 5p": 71, "Cu 3d": 16, "Ag 4d": 10, "the rest": 3}, "shares_within_0.3_eV_of_the_conduction_band_bottom_percent": {"Te 5p": 30, "Te 5s": 19, "Ag 4d": 3, "Cu 3d": 2, "the rest": 46}, "shares_of_the_highest_filled_state_percent": {"Te 5p": 77, "Cu 3d": 13, "Ag 4d": 9, "the rest": 1}, "shares_of_the_lowest_empty_state_percent": {"Te 5s": 24, "Te 5p": 23, "Ag 4d": 3, "Cu 3d": 2, "the rest": 48}}, "ground_state": {"method": "r²SCAN+rVV10", "program": "our DFT code", "energy_above_hull_meV_per_atom": 27, "magnetic_order": "none"}, "notes_on_the_results": {"notes": ["The highest energy at which K 3p holds most of the states is −14.75 eV, and the next band begins 2.40 eV above that.", "The rest of the states lies in shells that aren't named, such as most elements' outer s, or in no orbital, as between the atoms. At the conduction-band bottom it is so large that the named shells are a poor description. Most metals' empty p shells aren't projected on, so their neighbours' counts and shares take in part of that weight."]}, "run_times": {"this_property": ["Our DFT code, r²SCAN+rVV10 single point with density of states (12 atoms, 196 k-points, 1,183-point k-mesh for the density of states): 96 s on 16 vCPUs (Intel Xeon)."]}}